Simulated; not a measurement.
{"formula": "Hf2Se3S", "space_group": "Pmn2_1", "property": "effective masses", "method": {"name": "r²SCAN+rVV10 without spin–orbit coupling or phonons, as the bare bands' conductivity masses, averaged over each edge's carriers at 300 K", "program": "The DFT code and BoltzTraP2 26.3.1", "known_error": "In our tests against HSE06 with spin–orbit coupling, r²SCAN's mean masses were 8% off for the electrons of 12 semiconductors and 13% off for the holes of nine, which were mostly too light."}, "notes": ["The layers lie in the ab plane.", "A carrier's mass is the harmonic mean over directions.", "The distance to the next band is the least at one k-point, among the states within 0.1 eV of the edge.", "Coordinates of k are in the reciprocal axes of the conventional cell.", "The remaining notes are on the crystal's structure and ground state.", "With spin–orbit coupling a gap in r²SCAN+rVV10 is usually too narrow, so it needn't be nearer the real one than the gap without."], "caution": "The crystal's structure or ground state is in some doubt; see the notes after the results.", "values": {"electron_mass_mₑ": 0.69, "electron_masses_by_direction_mₑ": {"along b": 0.37, "along a": 0.63, "along c": 24}, "electron_mass_within_layers_mₑ": 0.47, "electron_density_of_states_mass_mₑ": 2.3, "effective_density_of_conduction_states_at_300_K_per_cm3": 8.6e+19, "conduction_bottom_at": "near k = (0.49, 0.5, 0)", "distance_to_the_next_conduction_band_eV": 0.0, "hole_mass_mₑ": 0.39, "hole_masses_by_direction_mₑ": {"along a": 0.21, "along b": 0.39, "along c": 2.4}, "hole_mass_within_layers_mₑ": 0.28, "hole_density_of_states_mass_mₑ": 0.65, "effective_density_of_valence_states_at_300_K_per_cm3": 1.3e+19, "valence_top_at": "Γ", "distance_to_the_next_valence_band_eV": 0.0}, "structure": {"cell": {"a": 3.722, "b": 6.443, "c": 12.455}, "sites": [["Hf", "2a", 0, 0.0803, 0], ["Hf", "2a", 0, 0.4147, 0.499], ["Se", "2a", 0, 0.4162, 0.1248], ["Se", "2a", 0, 0.7489, 0.8717], ["Se", "2a", 0, 0.7501, 0.3727], ["S", "2a", 0, 0.0838, 0.6103]], "relaxed_in": "r²SCAN+rVV10", "starting_structure": "a calculated one from the Open Quantum Materials Database"}, "ground_state": {"method": "r²SCAN+rVV10", "program": "dft", "energy_above_hull_meV_per_atom": 6, "magnetic_order": "none"}, "notes_on_the_results": {"notes": ["The remaining notes are on the crystal's structure and ground state.", "At its size, the gap in r²SCAN+rVV10 is typically 20 to 40% too narrow, by our tests, and can be under half the real one."]}, "run_times": {"this_property": ["r²SCAN+rVV10 single point with band energies, 6 runs (12 atoms, 80 k-points): from 12 s (bands at 45 k-points) to 56 s (bands at 320 k-points) on 16 vCPUs (AMD EPYC), summing to 3.9 min.", "r²SCAN+rVV10 single point with band energies (12 atoms, 80 k-points, bands at 1 k-point): 17 s on 4 vCPUs (AMD EPYC).", "BoltzTraP2, band interpolation and Boltzmann transport (12 atoms, 9 bands, 729 irreducible k-points): 25 s on 4 vCPUs (AMD EPYC).", "Together these used 64 vCPU-minutes."]}}